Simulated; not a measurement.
{"formula": "MgO", "space_group": "Ibam", "property": "effective masses", "method": {"name": "r²SCAN without spin–orbit coupling or phonons, as the bare bands' conductivity masses, averaged over each edge's carriers at 300 K", "program": "The DFT code and BoltzTraP2 26.3.1", "known_error": "In our tests against HSE06 with spin–orbit coupling, r²SCAN's mean masses were 8% off for the electrons of 12 semiconductors and 13% off for the holes of nine, which were mostly too light."}, "notes": ["A carrier's mass is the harmonic mean over directions.", "The distance to the next band is the least at one k-point, among the states within 0.1 eV of the edge.", "The remaining notes are on the crystal's structure and ground state.", "The gap in r²SCAN is typically 20 to 30% too narrow, by our tests."], "structure": {"cell": {"a": 6.083, "b": 21.391, "c": 4.168}, "sites": [["Mg", "8j", 0.165, 0.1282, 0], ["Mg", "8j", 0.1657, 0.2906, 0], ["Mg", "8j", 0.1671, 0.4524, 0], ["O", "8j", 0.1656, 0.8717, 0], ["O", "8j", 0.1658, 0.7094, 0], ["O", "8j", 0.1713, 0.5475, 0]], "relaxed_in": "r²SCAN", "starting_structure": "a calculated one from the Alexandria database"}, "values": {"electron_mass_mₑ": 0.41, "electron_masses_by_direction_mₑ": {"along a": 0.38, "along b": 0.42, "along c": 0.46}, "electron_density_of_states_mass_mₑ": 0.41, "effective_density_of_conduction_states_at_300_K_per_cm3": 6.6e+18, "conduction_bottom_at": "Γ", "distance_to_the_next_conduction_band_eV": 1.67, "hole_mass_mₑ": 1.1, "hole_masses_by_direction_mₑ": {"along c": 0.56, "along b": 2.1, "along a": 2.4}, "hole_density_of_states_mass_mₑ": 1.3, "effective_density_of_valence_states_at_300_K_per_cm3": 3.8e+19, "valence_top_at": "Γ", "distance_to_the_next_valence_band_eV": 0.17}, "ground_state": {"method": "r²SCAN", "program": "dft", "energy_above_hull_meV_per_atom": 91, "magnetic_order": "none"}, "notes_on_the_results": {"notes": ["The remaining notes are on the crystal's structure and ground state.", "The crystal lies 91 meV per atom above another structure of this formula, a measured one (COD 9006768) in space group Fm-3m."]}, "run_times": {"this_property": ["r²SCAN single point with band energies, 5 runs (24 atoms, 36 k-points): from 7 s (bands at 48 k-points) to 18 s (bands at 320 k-points) on 16 vCPUs (AMD EPYC), summing to 65 s.", "BoltzTraP2, band interpolation and Boltzmann transport (24 atoms, 6 bands, 238 irreducible k-points): 5 s on 4 vCPUs (AMD EPYC).", "Together these used 18 vCPU-minutes."]}}